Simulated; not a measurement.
{"formula": "Pb2ZnCoO6", "space_group": "R3", "property": "orbital make-up of the electronic states", "method": {"name": "r²SCAN+U (U = 2.3 eV on Co), with Löwdin's projections of the states", "program": "our DFT code", "known_error": "In our tests on eleven compounds of Cr to Ni, VASP's U, which acts on other orbitals than our DFT code's, gave the d states 1 to 9 points more of the valence edge, in one made the lowest empty state another band's, and moved the d states' centre up by up to 0.4 eV and the anion's p down by up to 0.6 in the five where those were compared, while another choice of orbitals often changes a share by 10 to 60% of itself."}, "notes": ["Our DFT code projects the states on free atoms' orbitals, made orthogonal by Löwdin's method, and our own script averages over energy, so counts and shares are approximate.", "A shell's centre is the mean energy of the middle 80% of its filled states, over all its element's atoms, and its marks are the means around their 10% and 90% points. Its count includes its share of the bonds, so a formally empty shell has one too.", "What a shell has below the lowest energy that is counted, as in the 2s bands of N, O and F, is left out, so its count can be short.", "In our tests against measurement (in arXiv:1505.05245 and arXiv:2007.11150), r²SCAN put the d states of Zn and Cd 1.6 to 3.2 eV too high.", "Energies are from the Fermi level, and states are counted down to −12 eV, or −17 for Pb 6s and Zn 3d. A shell may have gaps between its marks, so its centre is a mean and needn't be a level. Weight in a distant band can pull a mark far out, and the centre too.", "The U lowers the filled states of the shell that it acts on and raises the empty ones, so these figures depend on its size.", "Densities of states are of both spins, and are converged to about 5%, except beside narrow peaks and in dips. Those at the Fermi level are averaged over about 0.1 eV, so beside a steep edge they take in its tail.", "The rest of the states lies in shells that aren't named, such as most elements' outer s, or in no orbital, as between the atoms. Most metals' empty p shells aren't projected on, so their neighbours' counts and shares take in part of that weight.", "These states are calculated without spin–orbit coupling, which would split Pb 6p.", "The remaining notes are on the crystal's structure and ground state.", "r²SCAN+U can choose the wrong magnetic order, or give one to a crystal that really has none."], "caution": "Some of these results are doubtful; see the notes after them.", "structure": {"cell": {"a": 5.437, "c": 14.295}, "sites": [["Pb", "3a", 0, 0, 0], ["Pb", "3a", 0, 0, 0.4977], ["Zn", "3a", 0, 0, 0.2184], ["Co", "3a", 0, 0, 0.7138], ["O", "9b", -0.0247, 0.6228, 0.4424], ["O", "9b", 0.0447, 0.3603, 0.2763]], "relaxed_in": "r²SCAN+U (U = 2.3 eV on Co)", "starting_structure": "a calculated one from the Alexandria database"}, "values": {"filled_shells": {"Pb 6s": {"electrons_per_atom": 1.0, "centre_eV": -7.56, "lower_mark_eV": -8.8, "upper_mark_eV": -4.4}, "Pb 6p": {"electrons_per_atom": 0.9, "centre_eV": -4.14, "lower_mark_eV": -5.8, "upper_mark_eV": -2.1}, "Zn 3d": {"electrons_per_atom": 9.9, "centre_eV": -4.78, "lower_mark_eV": -5.6, "upper_mark_eV": -2.7}, "Co 3d": {"electrons_per_atom": 7.2, "centre_eV": -2.45, "lower_mark_eV": -5.1, "upper_mark_eV": -0.2}, "O 2p": {"electrons_per_atom": 5.0, "centre_eV": -2.95, "lower_mark_eV": -5.9, "upper_mark_eV": -1.0}}, "states_at_the_fermi_level_per_eV_per_atom": 0.033, "mean_states_per_eV_per_atom_in_ranges_from_the_fermi_level": {"−1.5 to 0 eV": 0.63, "−0.3 to 0 eV": 0.68, "0 to 0.3 eV": 0.007, "0 to 1.5 eV": 0.028}, "shares_at_the_fermi_level_percent": {"Co 3d": 49, "O 2p": 45, "Zn 3d": 3, "Pb 6p": 1, "Pb 6s": 1, "the rest": 2}, "states_at_the_fermi_level_per_eV_per_atom_of_its_element": {"Pb 6s": 0.001, "Pb 6p": 0.001, "Zn 3d": 0.008, "Co 3d": 0.16, "O 2p": 0.024}}, "ground_state": {"method": "r²SCAN+U", "program": "our DFT code", "energy_above_hull_meV_per_atom": 58, "magnetic_order": "antiferromagnetic", "kind_of_order_is_decided_in_this_method": false}, "notes_on_the_results": {"notes": ["Averaged over about 0.1 eV, the curve that gives the ranges' means has 0.195 at its own Fermi level, so the figures at the Fermi level depend much on how the states are smeared and sampled.", "Within 1.5 eV of the Fermi level the density of states, per eV and atom and averaged over about 0.1 eV, is highest (1.02) at the lower end of that range. Within 1.5 eV of the Fermi level it is lowest (0.008) at +0.20 eV.", "The remaining notes are on the crystal's structure and ground state.", "The magnetic order is undecided, since the lowest states are too close to rank with confidence.", "The electrons with a U may settle in several states, and this is the lowest that a search found in this cell.", "The crystal comes out as a metal with its U, which suits insulators: a U favours moments, and an order of charges or orbitals that would open a gap can be missed."]}, "run_times": {"this_property": ["Our DFT code, r²SCAN+U single point with density of states (20 atoms, 210 k-points, 1,296-point k-mesh for the density of states, spin-polarised): 13 min on 16 vCPUs (Intel Xeon)."]}}